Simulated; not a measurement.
{"material": "amorphous In₄₈Ga₃₆Sn₁₆ oxide", "family": "amorphous oxide semiconductors", "design": {"base": "In", "second": "Sn", "second_percent": 16, "third": "Ga", "third_percent": 36, "fourth": null, "fourth_percent": 0}, "nominal_atomic_percent": {"Ga": 13.95, "In": 18.6, "O": 61.24, "Sn": 6.2}, "method": "One cell of this glass, which learned potentials quenched from the melt and DFT then relaxed. One cell's values scatter about the glass's. Springs kept the hot anions from pairing. So fast a quench leaves more disorder than a real glass has, and the composition may really crystallise or unmix. VASP then calculated the cells in r²SCAN+rVV10 at one k-point, without spin. A cell counts as relaxed if no force is over 0.15 eV/Å. A learned potential proposes how the ions follow a strain or a field, and directions in which it slides are pinned. That can leave one cell's modulus a fifth too high. The moduli are Voigt's averages, an upper bound. Neighbours are counted within 1.32 times the cation's usual distance to its three nearest anions, and their means are over the cations. The mean bond length averages each kind of bond's median. The formation energy is from the elements' crystals and molecules, whose runs had their own cutoff and k-meshes, with no correction. The electrons' responses are plain r²SCAN's. ε∞ is from our DFT code, by perturbation theory on a 3×3×3 mesh, with the cells as VASP had relaxed them. The ions' part of κ is VASP's, with Born charges from a finite field at one k-point. The spectrum is VASP's, of independent electrons on a 3×3×3 mesh, with the empty bands raised by HSE06's shift. Tauc's line is fitted where α is 30,000 to 200,000 per cm, and no gap is given where it ends well below the cells' lowest transitions. The index is at 633 nm, from our DFT code's ε∞, with that spectrum's dispersion.", "check_against_measurements": {"summary": "Against measurements on dense films and bulk glasses of oxides and oxynitrides, this method's mean error, and its root-mean-square error in a change, were: density 1% low and 5% (45 cases); Young's modulus 18% low and 21% (29 cases); index 1% high and 3% (34 cases); dielectric constant κ 3% low and 37% (76 cases); Tauc gap 13% low and 23% (31 cases, and 1 with no value). Over amorphous materials of all sorts, they were 1% high and 2% for 50 bond lengths, and 1% high and 13% for 53 coordination numbers. No formation energy or thermal conductivity was compared. Those cases had ε∞ from VASP's finite field at one k-point, so the index and κ with our DFT code's ε∞ haven't been compared with measurements.", "properties": {"density": {"bar": "met", "least_change_taken_as_resolved": "12%"}, "Young's modulus": {"bar": "missed, with an error in a change of 21% (23% among films), against a bar of 11% and 64% for predicting no change", "least_change_taken_as_resolved": "26%"}, "refractive index": {"bar": "missed, with an error in a change of 4.1% among films, against a bar of 3.5% and 19% for predicting no change", "least_change_taken_as_resolved": "7%"}, "dielectric constant κ": {"bar": "missed, with an error in a change of 37% (45% among films), against a bar of 15% and 90% for predicting no change", "least_change_taken_as_resolved": "57%"}, "mean bond length": {"bar": "missed, with an error in a change of 2.7% among films, against a bar of 2% and 22% for predicting no change", "least_change_taken_as_resolved": "4%"}, "mean coordination number": {"bar": "missed, with an error in a change of 13% (15% among films), against a bar of 10% and 69% for predicting no change", "least_change_taken_as_resolved": "17%"}}}, "atoms_in_the_cell": {"Ga": 14, "In": 18, "O": 60, "Sn": 6}, "density_g_per_cm3": 6.224, "youngs_modulus_gpa": 119.688, "mean_coordination": 5.395, "mean_bond_length_angstrom": 2.062, "formation_energy_ev_per_atom": -1.869, "static_dielectric_constant": 13.061, "refractive_index": 2.062, "bulk_modulus_gpa": 103.065, "shear_modulus_gpa": 45.806, "electronic_dielectric_constant": 4.067, "hse06_gap_between_levels_at_gamma_ev": 2.558, "failures": [], "structure_from_the_learned_potential": {"cubic_cell_side_angstrom": 10.813, "positions_angstrom": {"Ga": [[6.659, 9.806, 6.11], [0.945, 6.38, 6.371], [1.45, 5.473, 9.061], [2.625, 0.121, 0.799], [6.599, 4.568, 8.575], [9.143, 8.089, 4.416], [3.83, 4.582, 7.588], [9.354, 3.293, 3.311], [2.109, 3.951, 4.985], [8.757, 5.697, 2.172], [5.846, 10.35, 0.691], [10.001, 2.557, 9.442], [2.426, 2.34, 9.382], [6.724, 1.219, 4.187]], "In": [[0.86, 8.936, 2.648], [6.425, 7.655, 3.26], [5.645, 5.538, 0.729], [5.175, 4.631, 4.898], [0.152, 10.501, 9.199], [0.854, 5.385, 1.212], [9.417, 1.622, 6.406], [4.868, 1.785, 6.662], [9.389, 7.9, 7.656], [9.434, 0.338, 1.578], [3.071, 8.083, 10.699], [3.567, 2.878, 1.896], [9.334, 4.847, 6.323], [7.534, 10.77, 9.054], [1.044, 1.109, 3.704], [9.226, 5.387, 9.576], [6.26, 7.733, 8.598], [3.775, 7.586, 6.34]], "O": [[9.822, 6.957, 5.857], [0.139, 9.237, 7.573], [3.015, 9.698, 6.844], [0.611, 4.688, 5.71], [7.604, 4.089, 10.13], [10.574, 9.242, 4.443], [8.864, 3.282, 5.085], [2.757, 4.104, 9.069], [7.934, 3.994, 2.254], [2.851, 4.81, 1.698], [1.614, 6.647, 10.448], [5.437, 5.728, 3.144], [6.683, 0.992, 10.674], [2.549, 1.946, 0.339], [7.248, 6.843, 1.337], [0.131, 4.291, 10.122], [2.492, 6.069, 7.515], [3.852, 0.822, 2.279], [9.215, 2.069, 0.296], [5.651, 5.911, 9.463], [1.446, 6.982, 2.573], [7.687, 0.65, 5.687], [3.391, 1.335, 8.196], [4.19, 8.289, 8.941], [3.162, 5.408, 4.548], [7.881, 5.549, 7.667], [9.721, 6.433, 0.719], [8.332, 6.584, 3.704], [1.796, 7.752, 5.552], [4.276, 10.465, 10.605], [9.525, 3.341, 7.816], [7.481, 8.853, 4.665], [7.351, 1.248, 2.451], [0.475, 0.828, 5.778], [4.273, 8.019, 4.041], [0.794, 0.069, 1.75], [2.218, 10.208, 4.166], [2.012, 9.932, 9.935], [5.746, 2.669, 4.876], [8.421, 7.332, 9.423], [10.364, 4.707, 2.713], [5.43, 3.491, 1.056], [4.991, 5.735, 6.63], [7.803, 9.219, 7.62], [5.808, 9.525, 2.309], [9.301, 9.009, 2.145], [10.731, 6.137, 8.077], [6.813, 9.13, 10.404], [5.721, 0.099, 7.743], [5.32, 0.02, 4.847], [4.347, 7.081, 1.18], [5.388, 3.406, 7.955], [2.837, 9.237, 1.732], [5.638, 8.336, 6.681], [2.166, 2.791, 3.592], [9.407, 9.938, 10.482], [0.753, 1.664, 9.114], [9.923, 1.586, 3.204], [9.243, 0.881, 8.417], [3.384, 3.353, 6.201]], "Sn": [[7.286, 2.654, 0.848], [4.113, 9.975, 3.391], [3.387, 6.463, 2.864], [1.206, 9.696, 5.917], [3.846, 10.252, 8.598], [8.544, 8.204, 0.429]]}}, "structure_relaxed_by_dft": {"cubic_cell_side_angstrom": 10.795, "positions_angstrom": {"Ga": [[6.646, 9.789, 6.102], [0.925, 6.374, 6.341], [1.468, 5.471, 9.04], [2.617, 0.12, 0.801], [6.599, 4.537, 8.551], [9.125, 8.098, 4.381], [3.849, 4.566, 7.585], [9.338, 3.284, 3.314], [2.099, 3.943, 4.986], [8.733, 5.684, 2.168], [5.842, 10.357, 0.712], [9.987, 2.571, 9.434], [2.435, 2.341, 9.366], [6.724, 1.207, 4.167]], "In": [[0.855, 8.914, 2.639], [6.403, 7.639, 3.267], [5.622, 5.527, 0.725], [5.191, 4.625, 4.892], [0.15, 10.504, 9.185], [0.861, 5.373, 1.214], [9.399, 1.633, 6.409], [4.842, 1.757, 6.62], [9.378, 7.896, 7.648], [9.413, 0.332, 1.58], [3.083, 8.075, 10.683], [3.567, 2.871, 1.9], [9.272, 4.866, 6.282], [7.508, 10.749, 9.033], [1.035, 1.111, 3.707], [9.225, 5.38, 9.551], [6.261, 7.677, 8.551], [3.765, 7.562, 6.326]], "O": [[9.803, 6.961, 5.84], [0.141, 9.237, 7.561], [3.015, 9.682, 6.837], [0.581, 4.667, 5.7], [7.606, 4.084, 10.112], [10.566, 9.253, 4.434], [8.814, 3.272, 5.083], [2.792, 4.109, 9.083], [7.913, 3.97, 2.252], [2.865, 4.807, 1.7], [1.634, 6.634, 10.442], [5.431, 5.707, 3.135], [6.649, 1.018, 10.623], [2.523, 1.95, 0.351], [7.23, 6.825, 1.341], [0.15, 4.284, 10.111], [2.491, 6.047, 7.478], [3.877, 0.822, 2.27], [9.205, 2.065, 0.305], [5.618, 5.872, 9.44], [1.44, 6.959, 2.581], [7.682, 0.651, 5.678], [3.397, 1.326, 8.182], [4.207, 8.262, 8.923], [3.166, 5.402, 4.556], [7.836, 5.579, 7.632], [9.712, 6.431, 0.719], [8.307, 6.555, 3.722], [1.791, 7.753, 5.532], [4.27, 10.453, 10.59], [9.475, 3.383, 7.819], [7.465, 8.863, 4.639], [7.322, 1.207, 2.408], [0.481, 0.847, 5.789], [4.263, 8.002, 4.048], [0.789, 0.071, 1.751], [2.227, 10.215, 4.175], [2.006, 9.911, 9.92], [5.733, 2.659, 4.841], [8.39, 7.312, 9.409], [10.355, 4.692, 2.71], [5.417, 3.477, 1.04], [5.01, 5.72, 6.626], [7.792, 9.2, 7.605], [5.798, 9.505, 2.326], [9.277, 8.979, 2.164], [10.718, 6.151, 8.076], [6.801, 9.122, 10.405], [5.715, 0.082, 7.72], [5.297, 0.029, 4.858], [4.352, 7.083, 1.189], [5.403, 3.358, 7.92], [2.832, 9.215, 1.745], [5.641, 8.291, 6.638], [2.159, 2.791, 3.574], [9.399, 9.912, 10.479], [0.757, 1.68, 9.066], [9.886, 1.562, 3.224], [9.216, 0.89, 8.405], [3.372, 3.333, 6.2]], "Sn": [[7.271, 2.649, 0.833], [4.103, 9.96, 3.397], [3.384, 6.453, 2.868], [1.212, 9.695, 5.911], [3.852, 10.228, 8.586], [8.514, 8.188, 0.433]]}}, "run_times": ["r²SCAN response to a field in our DFT code, 4 runs (98 atoms): 26 to 28 s each on one H100."]}